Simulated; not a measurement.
{"formula": "Rh2CuSn", "space_group": "Fm-3m", "property": "relaxed structure and ground state", "method": {"name": "RPBE", "program": "dft", "in_general": "The crystal is relaxed with density functional theory in a plane-wave PAW code, using RPBE, a GGA functional, with spin. DFT starts from a learned potential's guess (PET-MAD or PET-OMat) where that lies near the starting structure, and from the starting structure too where the guess goes far. A few collinear magnetic orders are tried wherever a moment survives, and the relaxation keeps the starting symmetry unless such an order lowers it. All this is at 0 K, for perfectly ordered crystals, without zero-point energy, spin–orbit coupling, a Hubbard U or long-range dispersion forces."}, "structure": {"cell": {"a": 6.262}, "sites": [["Rh", "8c", 0.25, 0.25, 0.25], ["Cu", "4a", 0, 0, 0], ["Sn", "4b", 0.5, 0.5, 0.5]], "relaxed_in": "RPBE", "starting_structure": "a measured one from the Crystallography Open Database", "before_relaxation": {"space_group": "Fm-3m", "cell": {"a": 6.146}, "sites": [["Rh", "8c", 0.25, 0.25, 0.25], ["Cu", "4a", 0, 0, 0], ["Sn", "4b", 0.5, 0.5, 0.5]]}}, "values": {"volume_Å3_per_atom": 15.35, "density_g_per_cm3": 10.5, "formation_energy_eV_per_atom": -0.321, "band_gap_eV": 0.0, "magnetic_order": "none"}, "measured": ["Measured at an unlisted temperature: a = 6.146 Å (Suits, Solid State Communications 18, 423, 1976; COD 1525353). The relaxed volume is 5.8% larger."], "notes_on_the_results": {"notes": ["Relaxed Rh₂CuSn: space group Fm-3m, 4 atoms in the primitive cell, 15.35 Å³ per atom, 10.50 g/cm³", "Neighbours: Rh has 4 Sn at 2.71 Å, 4 Cu at 2.71 Å and 6 Rh at 3.13 Å. Cu has 8 Rh at 2.71 Å and 6 Sn at 3.13 Å. Sn has 8 Rh at 2.71 Å and 6 Cu at 3.13 Å.", "Formation energy: −0.321 eV per atom, from fcc Rh (space group Fm-3m), fcc Cu (space group Fm-3m) and grey Sn (space group Fd-3m).", "Magnetism: no moments. No lower state came from starting with parallel spins.", "Band gap (RPBE): none, so it is a metal. The density of states at the Fermi level, averaged over about 0.1 eV, is 0.44 per eV per atom."]}, "run_times": {"this_calculation": ["RPBE single point, 4 runs (4 atoms): from 4 s (8×8×8 k-mesh, light settings) to 6 s (8×8×8 k-mesh, spin-polarised, light settings) on 4 vCPUs (Intel Xeon), summing to 19 s.", "RPBE relaxation, 2 runs (4 atoms): 5 s (9×9×9 k-mesh, 5 steps) and 9 s (15×15×15 k-mesh, 2 steps) on 4 vCPUs (Intel Xeon).", "RPBE single point with band energies (4 atoms, 9×9×9 k-mesh, bands at 132 k-points): 5 s on 4 vCPUs (Intel Xeon).", "Together these used 2.5 vCPU-minutes."]}}